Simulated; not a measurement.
{"formula": "TiNiRuPt", "space_group": "Pmmm", "property": "plasma frequency and Fermi velocity", "method": {"name": "r²SCAN", "program": "The DFT code and BoltzTraP2 26.3.1", "known_error": "In our tests on 28 metals, its plasma frequencies missed the measured ones by 13% in the median and were mostly too high, most of all in the magnets Fe and FeSn, at 1.7 and 2.6 times the measured."}, "notes": ["BoltzTraP2 interpolated the bands from 595 irreducible k-points. The sums over the Fermi surface are at 300 K, without spin–orbit coupling. The plasma frequency is Drude's, unscreened. All electrons are taken to have one mean free path λ, which isn't calculated. Correlations that make electrons heavier are left out.", "These are the figures of the magnetic order that is given, and can change much with that order."], "caution": "The crystal's structure or ground state is in some doubt; see the notes after the results.", "values": {"plasma_frequency_eV": 4.67, "rms_fermi_velocity_1e5_m_per_s": 3.61, "resistivity_times_mean_free_path_1e-16_ohm_m2": 9.14, "lowest_plasma_frequency_eV": 3.99, "highest_plasma_frequency_eV": 5.45, "resistivity_times_mean_free_path_along_best_axis_1e-16_ohm_m2": 6.7, "resistivity_times_mean_free_path_along_worst_axis_1e-16_ohm_m2": 12.3, "spin_polarisation_of_current_percent": -7}, "structure": {"cell": {"a": 3.611, "b": 3.788, "c": 3.947}, "sites": [["Ti", "1a", 0, 0, 0], ["Ni", "1g", 0, 0.5, 0.5], ["Ru", "1f", 0.5, 0.5, 0], ["Pt", "1d", 0.5, 0, 0.5]], "relaxed_in": "r²SCAN", "starting_structure": "a calculated one from the Alexandria database"}, "ground_state": {"method": "r²SCAN", "program": "dft", "energy_above_hull_meV_per_atom": 50, "magnetic_order": "ferromagnetic", "kind_of_order_is_decided_in_this_method": false}, "notes_on_the_results": {"notes": ["The plasma frequency is 5.45 eV along c, 4.44 along b and 3.99 along a, with a root mean square of 4.67.", "The resistivity times λ is 6.70 × 10⁻¹⁶ Ω m² along c, 10.3 along b and 12.3 along a, with a harmonic mean of 9.14.", "The mean plasma frequency is 3.18 eV for the majority spin and 3.42 eV for the minority spin, which add in squares. In these sums the two spins have 0.41 and 0.45 states per eV and atom, with root-mean-square velocities of 3.55 and 3.66 × 10⁵ m/s. With one relaxation time, the current's spin polarisation is 7%, in favour of the minority spin.", "The remaining notes are on the crystal's structure and ground state.", "The magnetic order is undecided, since the lowest states are too close to rank with confidence. DFT often gives a metal weak moments that the real one lacks, so this one's may not be real."]}, "run_times": {"this_property": ["r²SCAN single point with band energies, 3 runs (4 atoms, 4,004 k-points, spin-polarised): from 18 s (bands at 225 k-points) to 23 s (bands at 320 k-points) on 16 vCPUs (AMD EPYC), summing to 60 s.", "BoltzTraP2, band interpolation and Boltzmann transport, 2 runs (4 atoms, 11 bands): 10 s (225 irreducible k-points) and 14 s (595 irreducible k-points) on 4 vCPUs (AMD EPYC).", "Together these used 18 vCPU-minutes."]}}